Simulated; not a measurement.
{"formula": "Al2MoO6", "space_group": "P4_2/mnm", "property": "point defect", "of": {"defect": "interstitial H"}, "method": {"name": "DD-RSH-CAM supercell at one k-point, with the atoms held where r²SCAN left them after a search in PBEsol, and corrected for its size", "program": "VASP 6.6.1, with our DFT code for the band gap and the permittivities, and pydefect 0.10.1 for the correction"}, "notes": ["Charges from +1 to −1 were calculated, in a supercell of 90 atoms whose images lie 9.7 Å apart. There, at one mean-value k-point, away from Γ, VASP relaxed eleven defect structures with PBEsol, and then, with r²SCAN, the best at each charge that the defect held. A relaxation stops, often at its first step in the second functional, once it is predicted to gain under 4 meV more in the first or 8 meV in the second, and that gain is counted. One that runs out of steps may have up to 50 meV left. The size correction (after Kumagai and Oba) uses a static permittivity of 25.", "Only its likeliest places were calculated, so a lower one may have been missed. Only the nearest neighbours are listed, so longer bonds may be left out.", "The remaining notes are on the crystal's structure and ground state.", "The gap in r²SCAN is typically 20 to 30% too narrow, by our tests."], "caution": "Some of these results are doubtful; see the notes after them.", "values": {"host_band_gap_eV": 3.05, "stable_charges": [1, 0], "further_charges_may_be_stable": true, "transition_levels": [{"charges": "+1/0", "above_valence_band_eV": 2.33, "below_conduction_band_eV": 0.71}]}, "structure": {"cell": {"a": 4.487, "c": 8.572}, "sites": [["Al", "4e", 0, 0, 0.336], ["Mo", "2a", 0, 0, 0], ["O", "4f", 0.305, 0.305, 0], ["O", "8j", 0.3019, 0.3019, 0.3338]], "relaxed_in": "r²SCAN", "starting_structure": "a calculated one from the Alexandria database"}, "ground_state": {"method": "r²SCAN", "program": "our DFT code", "energy_above_hull_meV_per_atom": 60, "magnetic_order": "none"}, "notes_on_the_results": {"notes": ["VASP then ran DD-RSH-CAM on two of the defect's structures and on the perfect cell, with the atoms held. Those are the states that were stable in r²SCAN or might become so, and the hybrid hasn't tested any other charge. The valence-band top is the perfect cell's highest level, moved by r²SCAN's step from its k-point to the true top, and the gap of 3.0 eV is DD-RSH-CAM's by our DFT code. DD-RSH-CAM's share of exact exchange falls from 100% at short range to 19% at long range, which is the inverse of the crystal's electronic permittivity, and is half way between at 0.3 Å. Where a band edge is made of d levels whose shell isn't full, DD-RSH-CAM's gap can be far too wide: by 1 to 3 eV in the monoxides from MnO to NiO (Liu et al., 2020, J. Phys.: Condens. Matter 32, 015502). In our tests it is 0.7 eV too wide in TiO₂, whose shell is empty, and in LiCoO₂, whose cobalt has no moment, it is 6.5 eV where HSE06 gives 4.2.", "As the Fermi level rises through the gap, the defect's charge goes from +1 to 0. (+1/0) lies 2.33 eV above the valence-band top and 0.71 eV below the conduction-band bottom. No negative state was found to be stable in the gap (but no starting structure put a second electron into the first one's distortion).", "Counting from the valence-band top, the study from r²SCAN's energies, in HSE06's gap of 2.2 eV, has (+1/0) at 1.75 eV. That puts (+1/0) 0.46 eV below HSE06's conduction-band bottom. That study's energy at a charge of 0 isn't plain r²SCAN's, whose self-interaction tends to spread a carrier. The trapped electron's energy is taken from its orbital, as calculated in the same structure without that carrier.", "At a charge of +1, it has 1 O at 0.99 Å. At a charge of 0, with one unpaired electron and 87% of the atoms' spin on one Mo, it has 1 O at 0.98 Å.", "At a charge of +1, DD-RSH-CAM leaves a force of 0.7 eV/Å, net of any in the perfect cell, on an atom, so that state might gain up to some tenths of an eV by relaxing. With self-interaction taken out, the study in r²SCAN traps an electron 0.46 eV from the conduction-band bottom, at a charge of 0. Methods can differ by half an eV or more on such a carrier, even on one structure."], "on_the_method": {"known_error": "This sort of defect wasn't checked systematically, but donors' levels deeper than 0.1 eV were 0.4 eV from measured ones on average, and anion vacancies' 0.2 eV."}}, "run_times": {"this_property": ["Our DFT code, r²SCAN DFPT permittivity and Born charges with their ground state (18 atoms, 128 k-points, further k-points of its own for the field's response): 22 s on 16 vCPUs (AMD EPYC).", "Our DFT code, RPA@r²SCAN dielectric matrix at one q-point with its ground state (18 atoms, 4 k-points, 720 empty bands, 150 eV screening cutoff): 11 s on 16 vCPUs (AMD EPYC).", "Our DFT code, DD-RSH-CAM single point (18 atoms, 108 k-points): 41 s on 16 vCPUs (AMD EPYC).", "Our DFT code, r²SCAN single point (18 atoms, 75 k-points): 9 s on 4 vCPUs (AMD EPYC).", "Our DFT code, HSE06 single point (18 atoms, 108 k-points): 31 s on 16 vCPUs (AMD EPYC).", "Our DFT code, r²SCAN single point with band energies (18 atoms, 128 k-points, bands at 4 k-points): 13 s on 4 vCPUs (Intel Xeon Platinum 8375C).", "Our DFT code, r²SCAN DFPT Γ-point phonons, permittivity and Born charges with their ground state (18 atoms, 128 k-points, further k-points of its own for the field's response): 5 s on one H100 GPU.", "pydefect, finite-size charge corrections, 16 runs: 2 to 4 s each on 4 vCPUs (AMD EPYC), summing to 39 s.", "Its runs, timed or not, include those on the perfect crystal, and the semilocal search for the defect's structures."]}}